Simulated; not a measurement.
{"formula": "RbSbSeO6", "space_group": "P312", "property": "spin–orbit splittings at the band edges", "method": {"name": "r²SCAN with spin–orbit coupling", "program": "dft", "known_error": "In our tests on 11 semiconductors with no atom heavier than tellurium, r²SCAN's split-off energies were typically 5% under the measured ones (in Carrier and Wei, arXiv:cond-mat/0403409), while its gaps are usually too narrow, and its spin splittings have had only one test against measurement (Sakano et al., arXiv:1205.3005)."}, "notes": ["The bands, and so the gap, were made self-consistent with spin–orbit coupling, with no atom moved.", "Coordinates of k are in the reciprocal axes of the conventional cell.", "The remaining notes are on the crystal's structure and ground state.", "The gap in r²SCAN is typically 20 to 30% too narrow, by our tests."], "structure": {"cell": {"a": 5.065, "c": 6.396}, "sites": [["Rb", "1a", 0, 0, 0], ["Sb", "1d", "1/3", "2/3", 0.5], ["Se", "1f", "2/3", "1/3", 0.5], ["O", "6l", 0.3941, 0.0267, 0.3343]], "relaxed_in": "r²SCAN", "starting_structure": "a calculated one from the Alexandria database"}, "values": {"r²SCAN_gap_without_the_coupling_eV": 3.2, "r²SCAN_gap_with_the_coupling_eV": 3.2, "valence_top_at": "near k = (0.27, 0.27, 0.44)", "conduction_bottom_at": "Γ", "valence_spin_splitting_meV": 9, "conduction_spin_splitting_meV": 0, "conduction_spin_splitting_coefficient_α_eV_Å": "under 0.05"}, "ground_state": {"method": "r²SCAN", "program": "dft", "energy_above_hull_meV_per_atom": 64, "magnetic_order": "none"}, "notes_on_the_results": {"notes": ["Without the coupling, neither edge is a threefold level that lies clear of the other bands, so no split-off energy is given.", "Spins at the valence edge: the band's two branches lie 9.2 meV apart. The edge is a valley away from the k-points at which time reversal makes them meet, so it has no linear coefficient.", "Spins at the conduction edge: the band's two branches lie within 1 meV of each other. Near Γ they have no splitting that is linear in k, or one with a coefficient under 0.05 eV Å."]}, "run_times": {"this_property": ["r²SCAN+SOC single point with band energies (9 atoms, 81 k-points, with a search for the band edges over many further k-points): 25 s on 16 vCPUs (Intel Xeon)."]}}